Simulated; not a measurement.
{"formula": "InAlAs2", "space_group": "I-42d", "property": "point defect", "of": {"defect": "In vacancy"}, "method": {"name": "HSE06 supercell at one k-point, with the atoms held where r²SCAN+rVV10 left them after a search in PBEsol, and corrected for its size", "program": "VASP 6.6.1, with our DFT code for the band gap and the permittivities, and pydefect 0.10.1 for the correction", "known_error": "This sort of defect wasn't checked systematically, but donors' levels deeper than 0.1 eV were 0.3 eV from measured ones on average, and anion vacancies' 0.5 eV."}, "notes": ["Charges from +1 to −3 were calculated, in a supercell of 48 atoms whose images lie 11.0 Å apart. There, at one mean-value k-point, away from Γ, VASP relaxed 27 defect structures with PBEsol, and then, with r²SCAN+rVV10, the best at each charge that the defect held. A relaxation stops, often at its first step in the second functional, once it is predicted to gain under 4 meV more in the first or 8 meV in the second, and that gain is counted. One that runs out of steps may have up to 50 meV left. The size correction (after Kumagai and Oba) uses a static permittivity of 12.2 to 12.3 by axis.", "At a charge of −1 or above, the vacancy's holes can bond the anions around it in many ways. So further starting structures brought those anions together, or moved one towards the empty site. The most promising new structures, if any, were also relaxed in r²SCAN+rVV10, and count where it finds them clearly lower. A still lower one isn't ruled out.", "The remaining notes are on the crystal's structure and ground state.", "The gap in r²SCAN+rVV10 is typically 20 to 30% too narrow, by our tests."], "caution": "Some of these results are doubtful; see the notes after them.", "structure": {"cell": {"a": 5.871, "c": 11.689}, "sites": [["In", "4a", 0, 0, 0], ["Al", "4b", 0, 0, 0.5], ["As", "8d", 0.2761, 0.25, 0.125]], "relaxed_in": "r²SCAN+rVV10", "starting_structure": "a calculated one from the Alexandria database"}, "values": {"host_band_gap_eV": 1.64, "stable_charges": [1, -1, -2, -3], "further_charges_may_be_stable": true, "transition_levels": [{"charges": "+1/-1", "above_valence_band_eV": 0.8, "below_conduction_band_eV": 0.84}, {"charges": "-1/-2", "above_valence_band_eV": 0.8, "below_conduction_band_eV": 0.83}, {"charges": "-2/-3", "above_valence_band_eV": 1.18, "below_conduction_band_eV": 0.46}]}, "ground_state": {"method": "r²SCAN+rVV10", "program": "our DFT code", "energy_above_hull_meV_per_atom": 0, "magnetic_order": "none"}, "notes_on_the_results": {"notes": ["VASP then ran HSE06 on five of the defect's structures and on the perfect cell, with the atoms held. Those are the states that were stable in r²SCAN or might become so, and the hybrid hasn't tested any other charge. The valence-band top is the perfect cell's highest level, moved by r²SCAN's step from its k-point to the true top, and the gap of 1.6 eV is HSE06's by our DFT code.", "A hybrid can put a charge's structures and spins in another order than r²SCAN+rVV10 does, and tends to favour bonds between anions. So any other one that r²SCAN+rVV10 had relaxed was to be repeated too, if by r²SCAN+rVV10's differences of energy it would come within 0.2 eV of being stable in HSE06, or within 0.8 eV where it has more such bonds than r²SCAN+rVV10's choice. That added one run, at a charge of −1, but that changes none of the stable states.", "As the Fermi level rises through the gap, the defect's charge goes from +1 to −1, then −2, then −3. (+1/−1) lies 0.80 eV above the valence-band top and 0.84 eV below the conduction-band bottom. (−1/−2) lies 0.80 eV above the valence-band top and 0.83 eV below the conduction-band bottom. (−2/−3) lies 1.18 eV above the valence-band top and 0.46 eV below the conduction-band bottom.", "At a charge of −3, its 4 nearest As (at first 2.63 Å away) move about 0.3 Å inwards. At a charge of −2, with one unpaired electron and 54% of the atoms' spin on one As, its 4 nearest As (at first 2.63 Å away) move by 0.1 to 0.3 Å inwards. At a charge of −1, with two unpaired electrons and 56% of the atoms' spin on two As, its 4 nearest As (at first 2.63 Å away) move by 0.1 to 0.4 Å inwards. At a charge of +1, one As atom nearby moves 2.6 Å, into the empty site, and then has 3 As at 2.50 to 2.54 Å.", "At a charge of −1 a carrier has a wide orbital, which in so small a cell gains up to 0.11 eV too much by exchange with itself, so it may be bound that much less.", "No charge more positive than +1 was calculated, though one was stable low in the gap for most such vacancies that we took further, so a level may be missing. Each charge's spin was chosen at a k-point that splits degenerate levels, and in PBEsol unless another came close there, so a higher one may be the true one. At a charge of +1 it has in effect become As on In's site beside a vacancy of As. No barrier to that change was calculated, so a plain vacancy may persist, with other levels. Only the nearest neighbours are listed, so longer bonds may be left out.", "The study in r²SCAN has these doubts, which the hybrid hasn't tested. With the Fermi level at the valence-band top, Al on In's site and a distant vacancy of Al together cost 0.6 eV less, so there this vacancy may turn into such a pair.", "Separate calculations, on this crystal or similar ones, suggest that, at a charge of +1 or 0, the vacancy may have a lower structure than this search found. So the values that this is estimated to change most aren't given, and others may be off by some tenths of an eV. The other values and notes are for the structures that were found, which may persist behind a barrier that wasn't calculated.", "The remaining notes are on the crystal's structure and ground state.", "An estimate puts this formula's other structure higher. It rests on a stored DFT result in our DFT code's r²SCAN, shifted by a fit to the scale of our DFT code's r²SCAN+rVV10. Only the shift depends on a structure that a learned potential relaxed."]}, "run_times": {"this_property": ["Our DFT code, r²SCAN single point, 2 runs (8 atoms): 7 s (75 k-points) and 9 s (200 k-points) on 4 vCPUs (AMD EPYC).", "Our DFT code, r²SCAN single point with band energies, 3 runs (8 atoms): from 5 s (5×5×5 k-mesh, bands at 4 k-points) to 12 s (75 k-points, bands at 49 k-points) on 4 vCPUs (AMD EPYC), summing to 26 s.", "Our DFT code, HSE06 single point with band energies (8 atoms, 75 k-points, bands at 3 k-points): 39 s on 16 vCPUs (AMD EPYC).", "Our DFT code, r²SCAN DFPT Γ-point phonons, permittivity and Born charges with their ground state (8 atoms, 147 k-points, 8×8×8 k-mesh for the density and further k-points of its own for the field's response): 49 s on 16 vCPUs (AMD EPYC).", "pydefect, finite-size charge corrections, 36 runs: 2 to 3 s each on 4 vCPUs, summing to 85 s.", "Its runs, timed or not, include those on the perfect crystal, and the semilocal search for the defect's structures."]}}